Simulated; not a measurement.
{"formula": "YCuS2", "space_group": "P2_12_12_1", "property": "elastic stiffness", "method": {"name": "r²SCAN, from the stresses under strains of about 1% with the atoms relaxed, at 0 K", "program": "dft", "known_error": "In our tests of r²SCAN on semiconductors and insulators without moments, the bulk modulus was typically 6% from the measured one (167 crystals), and the shear modulus 4%, mostly too high (57)."}, "notes": ["The constants are the independent ones, in Voigt's notation, with x along a and y in the plane of a and b.", "The first three moduli are a polycrystal's, as Hill's means of Reuss's and Voigt's bounds, and they give the sound speeds and the Debye temperature. The hydrostatic bulk modulus is a single crystal's, in the limit of zero pressure. The minimum conductivity is Cahill's estimate of what vibrations alone would carry in the same solid fully disordered, at high temperature, and isn't the crystal's.", "An elastically stable crystal can still have unstable vibrations.", "The remaining notes are on the crystal's structure and ground state.", "r²SCAN puts Cu's and Ag's filled d levels too high, so such a compound's gap is typically 0.6 to 1.1 eV too narrow, and can close."], "caution": "The crystal's structure or ground state is in some doubt; see the notes after the results.", "values": {"bulk_modulus_GPa": 79.4, "shear_modulus_GPa": 36.2, "young_modulus_GPa": 94.3, "poisson_ratio": 0.3, "elastically_stable": true, "elastic_constants_GPa": {"C11": 111, "C12": 60.8, "C13": 66.9, "C22": 112, "C23": 55.0, "C33": 128, "C44": 40.4, "C55": 45.3, "C66": 45.0}, "density_g_per_cm3": 4.49, "hydrostatic_bulk_modulus_GPa": 79.2, "bulk_modulus_bounds_GPa": [79.2, 79.6], "shear_modulus_bounds_GPa": [35.1, 37.3], "universal_anisotropy_index": 0.33, "bulk_over_shear_modulus": 2.19, "young_moduli_along_x_y_z_GPa": [64.7, 74.7, 83.1], "linear_compressibilities_along_x_y_z_per_TPa": [4.16, 4.95, 3.52], "longitudinal_sound_speed_km_per_s": 5.33, "transverse_sound_speed_km_per_s": 2.84, "mean_sound_speed_km_per_s": 3.17, "debye_temperature_K": 348, "minimum_lattice_thermal_conductivity_W_per_m_K": 0.83}, "structure": {"cell": {"a": 4.21, "b": 6.059, "c": 12.557}, "sites": [["Y", "4a", 0.2272, 0.1862, 0.1233], ["Cu", "4a", 0.008, 0.3111, 0.6287], ["S", "4a", 0.2266, 0.1127, 0.7767], ["S", "4a", 0.2331, 0.5241, 0.9804]], "relaxed_in": "r²SCAN", "starting_structure": "a calculated one from the Materials Cloud three-dimensional crystals database, as copied in the data set Massive Atomic Diversity"}, "ground_state": {"method": "r²SCAN", "program": "dft", "energy_above_hull_meV_per_atom": 52, "magnetic_order": "none"}, "notes_on_the_results": {"notes": ["The remaining notes are on the crystal's structure and ground state.", "The crystal lies 52 meV per atom above another structure of this formula, one from the Materials Project in space group Pnma."]}, "run_times": {"this_property": ["r²SCAN relaxation in a fixed cell for the elastic constants, 7 runs (16 atoms, 64 k-points): from 16 s (3 steps) to 29 s (5 steps) on 16 vCPUs (AMD EPYC), summing to 2.9 min."]}}